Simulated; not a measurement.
{"formula": "Y2Ru2Zn", "space_group": "Immm", "property": "magnetic moments under pressure", "method": {"name": "r²SCAN, from cells of slightly less and more volume with the shape and atoms relaxed, at 0 K", "program": "dft", "known_error": "In our tests of r²SCAN on three strongly magnetic metals, the net moment's fall with pressure was within 12% of the measured one in two of them, but three times too small in YFe₂, and in 29 crystals whose d ln m/d ln V was 1 or more, another meta-GGA found no magnetic order in half, and typically differed by a factor of two in the rest."}, "caution": "The crystal's structure or ground state is in some doubt; see the notes after the results.", "structure": {"cell": {"a": 4.318, "b": 5.487, "c": 8.404}, "sites": [["Y", "4i", 0, 0, 0.2962], ["Ru", "4g", 0, 0.2749, 0], ["Zn", "2b", 0, 0.5, 0.5]], "relaxed_in": "r²SCAN", "starting_structure": "a calculated one from the Open Quantum Materials Database"}, "values": {"log_moment_slope_with_log_volume": 4.63, "hydrostatic_bulk_modulus_GPa": 108}, "ground_state": {"method": "r²SCAN", "program": "dft", "energy_above_hull_meV_per_atom": 8, "magnetic_order": "ferromagnetic", "kind_of_order_is_decided_in_this_method": false}, "notes_on_the_results": {"notes": ["With 2% less and more volume (steps of 0.02 in ln V), and the shape and atoms relaxed, in the same magnetic order, the pressure changes by +2.24 and −2.07 GPa, which is a bulk modulus of 108 GPa. Each 1% of volume changes a by 0.36%, b by 0.16% and c by 0.47%.", "The integral of the spin density's size, which is 0.14 μB per atom, changes by −9.53% when squeezed and by +8.97% when stretched, so d ln m/d ln V is 4.63. The net moment changes by −0.050 and +0.047 μB per formula unit.", "The remaining notes are on the crystal's structure and ground state.", "The magnetic order is undecided, since the lowest states are too close to rank with confidence. DFT often gives a metal weak moments that the real one lacks, so this one's may not be real."]}, "run_times": {"this_property": ["r²SCAN relaxation in a fixed cell, 8 runs (5 atoms, 864 k-points, spin-polarised): from 10 s (1 step) to 22 s (4 steps) on 16 vCPUs (AMD EPYC), summing to 2.0 min."]}}